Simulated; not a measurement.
{"formula": "La2Ni3PtSn4", "space_group": "P-4m2", "property": "optical response and colour of a metal", "method": {"name": "r²SCAN", "program": "dft", "known_error": "In our tests on 21 metals, its reflectance near 633 nm missed the measured one by 4 percentage points in the median, but by 19 to 28 in copper, TiN and AuAl₂, and in an earlier test by 38 in VN."}, "notes": ["The spectrum is that of independent particles, without local fields or spin–orbit coupling. The free electrons' damping isn't calculated, but taken as 0.1 eV. The transitions between bands are smeared by 0.1 eV, and their lifetimes, which would smooth peaks and dips, are left out.", "A reflectance is a flat surface's at normal incidence, and the colour is that of its mirror reflection in daylight. They and ε are means over polarisations. The film is free-standing and has that mean ε, and the sunlight is AM1.5G. The sphere is far smaller than the wavelength, and a value for a range is a mean over photon energy. The dip is the lowest clear local minimum from 390 to 750 nm, and its place is only rough.", "r²SCAN misplaces the f levels of La, so the transitions from or to them are unreliable.", "The lowest plasmon is taken as the first energy at which ε₁ rises through zero with an ε₂ under 2, or under 5 if that zero is sharp. The strongest peak of energy loss can lie far higher. Over 8 eV ε₁ often grazes zero, so the plasmon can be many eV wide, and another zero could have counted. Its energy hasn't been tested against measurement."], "structure": {"cell": {"a": 4.507, "c": 10.281}, "sites": [["La", "2g", 0, 0.5, 0.2438], ["Ni", "1a", 0, 0, 0], ["Ni", "2g", 0, 0.5, 0.6215], ["Pt", "1b", 0.5, 0.5, 0], ["Sn", "1c", 0.5, 0.5, 0.5], ["Sn", "1d", 0, 0, 0.5], ["Sn", "2g", 0, 0.5, 0.8659]], "relaxed_in": "r²SCAN", "starting_structure": "a calculated one from the Alexandria database"}, "values": {"unscreened_plasma_energy_of_free_electrons_eV": 4.36, "least_unscreened_plasma_energy_over_polarisations_eV": 3.9, "polarisation_of_plasmon_and_onset": "across c", "lowest_plasmon_eV": 13.65, "interband_onset_eV": null, "reflectance_percent": {"450 nm": 40, "550 nm": 45, "633 nm": 51, "650 nm": 51}, "permittivity_at_633_nm": {"ε1": -2.7, "ε2": 15}, "dip_in_reflectance": {"wavelength_nm": 400, "reflectance_percent": 37}, "interband_ε2": {"0.5 eV": 52, "0.75 eV": 30, "1 eV": 24, "1.25 eV": 18, "1.5 eV": 16, "2 eV": 14, "3 eV": 9.8, "5 eV": 7.9}, "plasmonic_quality_−ε1/ε2_at_633_nm": 0.17, "colour_CIELAB": {"L*": 73, "a*": 4, "b*": 6, "C*": 8}, "sunlight_absorbed_by_an_opaque_piece_percent": 45, "daylight_through_a_10_nm_film_percent": 36, "width_of_hyperbolic_range_eV": 0.0, "absorption_of_a_small_sphere_in_water_um2_per_um3": {"400 to 700 nm": 20, "700 to 1350 nm": 7.7}, "mean_interband_ε2_from_800_to_2500_nm": 26}, "ground_state": {"method": "r²SCAN", "program": "dft", "energy_above_hull_meV_per_atom": 18, "magnetic_order": "none"}, "notes_on_the_results": {"notes": ["The free electrons' plasma energy is 4.36 eV (4.6 across c and 3.9 along c). The plasmon is given for light polarised across c, where the crystal conducts best. That polarisation's ε₁ first rises through zero at 1.47 eV, but with an ε₂ of 19 that is too damped to count as a plasmon. The lowest zero that is sharp, or has little loss, is the plasmon at 13.65 eV.", "Up to 8 eV, the mean ε₂ of the transitions between bands has a local peak of 13 at 3.8 eV. For light polarised across c, the ε₂ of the transitions between bands is already over 1 at 0.3 eV, the lowest energy that is looked at, so no onset is given. A clear window, in which it stays under 1 just above the plasmon, is looked for only where the plasmon lies under 5 eV.", "At 633 nm, by axis, ε is −4.3 + 18i across c and 0.62 + 9.6i along c. Depending on the polarisation, it reflects 57% across c and 40% along c, a contrast of 17 points.", "The absorption of a small sphere of it in water has no strong, clear peak between 0.5 and 5 eV, but rises to 59 μm² per μm³ by 5 eV. The sphere's plasmon needs ε₁ near −3.5 and a small ε₂.", "From 3.95 eV to 4.59 eV, ε₁ is negative for one polarisation and positive for another, and that is the widest of several such stretches. But to count as hyperbolic it has to be larger in size than ε₂ in both, and no such range is 0.05 eV wide. Within that stretch it comes nearest at 4.36 eV, where ε is −1.7 + 9.8i across c and 1.2 + 9.5i along c."]}, "run_times": {"this_property": ["r²SCAN single point with independent-particle optics (10 atoms, 294 k-points, 147-point k-mesh for the optics, 182 bands, k·p interpolation between the k-points): 2.1 min on 4 vCPUs (AMD EPYC)."]}}